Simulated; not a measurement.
{"formula": "MgAl2O4", "space_group": "Fd-3m", "property": "relaxed structure and ground state", "method": {"name": "LAK", "program": "VASP 6.6.1", "in_general": "The crystal is relaxed with density functional theory in VASP, a plane-wave PAW code, using LAK, a meta-GGA functional, with spin. DFT starts from a learned potential's guess (PET-MAD or PET-OMat) where that lies near the starting structure, and from the starting structure too where the guess goes far. A few collinear magnetic orders are tried wherever a moment survives, and the relaxation keeps the starting symmetry unless such an order lowers it. All this is at 0 K, for perfectly ordered crystals, without zero-point energy, spin–orbit coupling, a Hubbard U or long-range dispersion forces. VASP gives the energies, forces and stresses, and our own optimiser moves the atoms and the cell, with the stress corrected for the finite cutoff."}, "structure": {"origin_choice": 2, "cell": {"a": 8.101}, "sites": [["Mg", "8a", 0.125, 0.125, 0.125], ["Al", "16d", 0.5, 0.5, 0.5], ["O", "32e", 0.2635, 0.2635, 0.2635]], "relaxed_in": "LAK", "starting_structure": "a measured one from the Crystallography Open Database", "before_relaxation": {"space_group": "Fd-3m", "origin_choice": 2, "cell": {"a": 8.09}, "sites": [["Mg", "8a", 0.125, 0.125, 0.125], ["Al", "16d", 0.5, 0.5, 0.5], ["O", "32e", 0.2633, 0.2633, 0.2633]]}}, "values": {"volume_Å3_per_atom": 9.49, "density_g_per_cm3": 3.56, "formation_energy_eV_per_atom": -3.235, "band_gap_eV": 6.39, "least_direct_gap_eV": 6.4, "magnetic_order": "none"}, "measured": ["Measured at an unlisted temperature: a = 8.090 Å (Finger et al., Physics and Chemistry of Minerals, 1986; COD 9005807). The relaxed volume is 0.4% larger. In the measured cell, the relaxed fractional coordinates put every atom within 0.01 Å of its measured place."], "notes_on_the_results": {"notes": ["Relaxed MgAl₂O₄: space group Fd-3m, 14 atoms in the primitive cell, 9.49 Å³ per atom, 3.56 g/cm³", "Neighbours: Mg has 4 O at 1.94 Å [MgO₄ tetrahedron]. Al has 6 O at 1.92 Å [AlO₆ octahedron, angles 83 to 97°]. O has 3 Al at 1.92 Å and 1 Mg at 1.94 Å. The shortest Al–Al distance is 2.86 Å, Mg–Al 3.36 Å and Mg–Mg 3.51 Å.", "Formation energy: −3.235 eV per atom, from hcp Mg (space group P6_3/mmc), fcc Al (space group Fm-3m) and O₂ molecules.", "Magnetism: no moments survive from a start with parallel spins.", "Band gap (LAK): 6.39 eV, indirect, from a point near k = (0.24, 0.24, 0.05) to Γ. At their nearest, the two edges' k-points lie 0.26 Å⁻¹ apart. The least direct gap is 6.40 eV, at Γ. Here k is in the reciprocal axes of the conventional cell."]}, "run_times": {"this_calculation": ["VASP, LAK single point, 2 runs (14 atoms): 1.7 min (4×4×4 k-mesh, spin-polarised, light settings) and 1.8 min (6×6×6 k-mesh) on 4 vCPUs (AMD EPYC).", "The learned potential PET-OMat, finite-difference Hessian to precondition DFT's relaxation (14 atoms): 13 s on 4 vCPUs (AMD EPYC).", "VASP, LAK relaxation (14 atoms, 4×4×4 k-mesh, 3 steps): 3.6 min on 4 vCPUs (AMD EPYC).", "VASP, LAK single point with band energies (14 atoms, 4×4×4 k-mesh, bands at 42 k-points): 2.9 min on 4 vCPUs (AMD EPYC).", "Together these used 41 vCPU-minutes."]}}